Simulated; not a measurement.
{"material": "amorphous Ho₀.₆Sc₀.₄O₁.₅ on 4H-SiC", "family": "amorphous insulators on GaN and silicon carbide", "design": {"channel": "4H-SiC", "host": "Ho", "guest": "Sc", "share": 0.4, "nitrogen": 0}, "what": "one periodic stack of partly crystallised Ho₀.₆Sc₀.₄O₁.₅ and 4H-SiC(0001), with two interfaces", "formula": "Ho23Sc15C120H24O69Si120", "method": "Quenched from the melt with the learned potential PET-MAD, and partly relaxed in r²SCAN (our DFT code) with the channel's inner planes held. The barriers use this stack's line-up, HSE06 edges for the channel, and dielectric-dependent PBE0 edges for the vibrating glass. The channel is two mirrored halves, whose backs are capped with hydrogen and face each other across a gap.", "check_against_measurements": {"summary": "Barriers for holes were compared with 18 photoemission values from three groups, mostly of simple oxides on GaN. A change of insulator within one group's values was 0.63 eV off, against 1.03 eV for predicting no change, but among the metal oxides alone it was hardly better than predicting no change. Barriers for electrons failed the same check (1.6 eV off, no better than no change), and oxynitrides, the interface's own dipole and the other properties are unchecked.", "properties": {"barrier for holes": {"bar": "missed, with an error in a change of 0.63 eV, where 0.5 was allowed and predicting no change gives 1.03", "least_change_taken_as_resolved": "0.65 eV"}}, "failed": {"barrier for electrons": "an error in a change of 1.63 eV, against a bar of 0.50 and 1.60 for predicting no change"}}, "known_limit": "Against 12 measured cases on GaN and SiC, ten of this method's conduction edges were within about 0.8 eV, as often high as low. MgO's was about 3 eV too low, and that of an oxide of Al and Ti 1.5 eV too high. So a change in the barrier for electrons between insulators was no better than predicting none. Where our DFT code holds a lanthanide's 4f shell in the core, it uses pslibrary's PAW files with an added f projector. That projector was set by agreement with VASP, so a repeat in VASP isn't wholly independent.", "caveats": ["The learned potential treated Ho as Y. DFT has Ho with its 4f shell in the core, so the edges leave out any 4f levels.", "By our own rule, a cell is partly crystallised if its cations' strongest Bragg peak is over half a perfect crystal's. Glassy ones have 0.15 to 0.4 of it, and some lie between.", "The hybrid's gaps of these glasses can miss those of real films by about 2 eV either way. Silica's is 9.9 eV against a measured 8.9 (Afanas'ev and Stesmans, 2000), and MgO's barriers on GaN are 2.3 eV for holes and 0.1 for electrons, against a measured 1.2 and 2.8 (Supardan and colleagues, 2019)."], "quench_ps": 13.8, "partly_crystallised": true, "strongest_bragg_peak_of_the_cations": 0.501, "barriers_ev": {"electrons": -0.071, "holes": 2.776}, "r2scan_gap_at_one_k_point_ev": 2.329, "largest_force_left_ev_angstrom": 0.112, "structure_from_learned_potential": {"lattice_angstrom": [[9.228, 5.328, 0.0], [-9.228, 5.328, 0.0], [0.0, 0.0, 44.472]], "sites_fractional": [["Si", 0.9989, 0.4997, 0.6168], ["Si", 0.1708, 0.841, 0.6175], ["Si", 0.0026, 0.0044, 0.6162], ["Si", 0.1677, 0.3374, 0.6169], ["Si", 0.3327, 0.67, 0.6164], ["Si", 0.3313, 0.1713, 0.6172], ["Si", 0.4983, 0.5024, 0.6171], ["Si", 0.6645, 0.8352, 0.6157], ["Si", 0.5013, 0.0075, 0.6169], ["Si", 0.6673, 0.34, 0.6147], ["Si", 0.8342, 0.6708, 0.6176], ["Si", 0.8352, 0.1651, 0.6165], ["C", 0.1657, 0.6696, 0.603], ["C", 0.335, 0.006, 0.6025], ["C", 0.1668, 0.171, 0.6022], ["C", 0.333, 0.5035, 0.6024], ["C", 0.4988, 0.838, 0.6024], ["C", 0.4978, 0.3357, 0.6021], ["C", 0.6668, 0.6685, 0.6027], ["C", 0.8337, 0.9995, 0.6018], ["C", 0.6692, 0.1707, 0.6025], ["C", 0.836, 0.5059, 0.602], ["C", 0.0014, 0.8365, 0.603], ["C", 0.0006, 0.3347, 0.6025], ["Si", 0.1663, 0.6671, 0.5602], ["Si", 0.3336, 0.0011, 0.56], ["Si", 0.1667, 0.1675, 0.5598], ["Si", 0.3332, 0.5004, 0.5599], ["Si", 0.4995, 0.8342, 0.5598], ["Si", 0.4991, 0.3335, 0.5598], ["Si", 0.6669, 0.6668, 0.56], ["Si", 0.8335, 0.9998, 0.5596], ["Si", 0.6669, 0.167, 0.5598], ["Si", 0.8341, 0.5015, 0.5597], ["Si", 0.0001, 0.8336, 0.5601], ["Si", 0.0002, 0.3335, 0.5599], ["C", 0.1667, 0.5, 0.5456], ["C", 0.3333, 0.8333, 0.5456], ["C", 0.1667, 1.0, 0.5456], ["C", 0.3333, 0.3333, 0.5456], ["C", 0.5, 0.6667, 0.5456], ["C", 0.5, 0.1667, 0.5456], ["C", 0.6667, 0.5, 0.5456], ["C", 0.8333, 0.8333, 0.5456], ["C", 0.6667, 1.0, 0.5456], ["C", 0.8333, 0.3333, 0.5456], ["C", 0.0, 0.6667, 0.5456], ["C", 0.0, 0.1667, 0.5456], ["Si", 0.1667, 0.5, 0.503], ["Si", 0.3333, 0.8333, 0.503], ["Si", 0.1667, 1.0, 0.503], ["Si", 0.3333, 0.3333, 0.503], ["Si", 0.5, 0.6667, 0.503], ["Si", 0.5, 0.1667, 0.503], ["Si", 0.6667, 0.5, 0.503], ["Si", 0.8333, 0.8333, 0.503], ["Si", 0.6667, 1.0, 0.503], ["Si", 0.8333, 0.3333, 0.503], ["Si", 0.0, 0.6667, 0.503], ["Si", 0.0, 0.1667, 0.503], ["C", 0.1667, 0.6667, 0.4888], ["C", 0.3333, 0.0, 0.4888], ["C", 0.1667, 0.1667, 0.4888], ["C", 0.3333, 0.5, 0.4888], ["C", 0.5, 0.8333, 0.4888], ["C", 0.5, 0.3333, 0.4888], ["C", 0.6667, 0.6667, 0.4888], ["C", 0.8333, 0.0, 0.4888], ["C", 0.6667, 0.1667, 0.4888], ["C", 0.8333, 0.5, 0.4888], ["C", 0.0, 0.8333, 0.4888], ["C", 0.0, 0.3333, 0.4888], ["Si", 0.1667, 0.6667, 0.4464], ["Si", 0.3333, 0.0, 0.4464], ["Si", 0.1667, 0.1667, 0.4464], ["Si", 0.3333, 0.5, 0.4464], ["Si", 0.5, 0.8333, 0.4464], ["Si", 0.5, 0.3333, 0.4464], ["Si", 0.6667, 0.6667, 0.4464], ["Si", 0.8333, 0.0, 0.4464], ["Si", 0.6667, 0.1667, 0.4464], ["Si", 0.8333, 0.5, 0.4464], ["Si", 0.0, 0.8333, 0.4464], ["Si", 0.0, 0.3333, 0.4464], ["C", 1.0, 0.5, 0.4323], ["C", 0.1667, 0.8333, 0.4323], ["C", 0.0, 0.0, 0.4323], ["C", 0.1667, 0.3333, 0.4323], ["C", 0.3333, 0.6667, 0.4323], ["C", 0.3333, 0.1667, 0.4323], ["C", 0.5, 0.5, 0.4323], ["C", 0.6667, 0.8333, 0.4323], ["C", 0.5, 1.0, 0.4323], ["C", 0.6667, 0.3333, 0.4323], ["C", 0.8333, 0.6667, 0.4323], ["C", 0.8333, 0.1667, 0.4323], ["Si", 1.0, 0.5, 0.3897], ["Si", 0.1667, 0.8333, 0.3897], ["Si", 0.0, 0.0, 0.3897], ["Si", 0.1667, 0.3333, 0.3897], ["Si", 0.3333, 0.6667, 0.3897], ["Si", 0.3333, 0.1667, 0.3897], ["Si", 0.5, 0.5, 0.3897], ["Si", 0.6667, 0.8333, 0.3897], ["Si", 0.5, 1.0, 0.3897], ["Si", 0.6667, 0.3333, 0.3897], ["Si", 0.8333, 0.6667, 0.3897], ["Si", 0.8333, 0.1667, 0.3897], ["C", 0.1667, 0.6667, 0.3756], ["C", 0.3333, 0.0, 0.3756], ["C", 0.1667, 0.1667, 0.3756], ["C", 0.3333, 0.5, 0.3756], ["C", 0.5, 0.8333, 0.3756], ["C", 0.5, 0.3333, 0.3756], ["C", 0.6667, 0.6667, 0.3756], ["C", 0.8333, 0.0, 0.3756], ["C", 0.6667, 0.1667, 0.3756], ["C", 0.8333, 0.5, 0.3756], ["C", 0.0, 0.8333, 0.3756], ["C", 0.0, 0.3333, 0.3756], ["H", 0.1667, 0.6667, 0.3515], ["H", 0.3333, 0.0, 0.3515], ["H", 0.1667, 0.1667, 0.3515], ["H", 0.3333, 0.5, 0.3515], ["H", 0.5, 0.8333, 0.3515], ["H", 0.5, 0.3333, 0.3515], ["H", 0.6667, 0.6667, 0.3515], ["H", 0.8333, 0.0, 0.3515], ["H", 0.6667, 0.1667, 0.3515], ["H", 0.8333, 0.5, 0.3515], ["H", 0.0, 0.8333, 0.3515], ["H", 0.0, 0.3333, 0.3515], ["Si", 0.9989, 0.4984, 0.9979], ["Si", 0.1685, 0.8357, 0.999], ["Si", 0.0031, 0.0037, 0.9997], ["Si", 0.1696, 0.3351, 0.9992], ["Si", 0.3359, 0.6687, 0.9982], ["Si", 0.3357, 0.1732, 0.001], ["Si", 0.5051, 0.5065, 0.9994], ["Si", 0.6714, 0.834, 0.0001], ["Si", 0.505, 0.0013, 0.0013], ["Si", 0.6637, 0.3339, 0.9999], ["Si", 0.838, 0.6664, 0.9999], ["Si", 0.8368, 0.1676, 0.9992], ["C", 0.1671, 0.667, 0.0124], ["C", 0.3358, 0.0027, 0.0134], ["C", 0.1677, 0.1691, 0.0144], ["C", 0.3349, 0.5028, 0.0131], ["C", 0.5023, 0.8322, 0.0139], ["C", 0.5009, 0.3378, 0.0147], ["C", 0.6716, 0.669, 0.0142], ["C", 0.8356, 0.0017, 0.014], ["C", 0.6705, 0.1689, 0.014], ["C", 0.8346, 0.4985, 0.0137], ["C", 0.004, 0.8369, 0.0137], ["C", 0.0024, 0.3348, 0.0131], ["Si", 0.1665, 0.6664, 0.0558], ["Si", 0.3334, 0.0003, 0.0564], ["Si", 0.1667, 0.1672, 0.0567], ["Si", 0.3334, 0.5006, 0.056], ["Si", 0.5002, 0.8325, 0.0565], ["Si", 0.5003, 0.3345, 0.0567], ["Si", 0.6675, 0.6669, 0.0565], ["Si", 0.8337, 0.0003, 0.0565], ["Si", 0.6678, 0.1673, 0.0565], ["Si", 0.8337, 0.4995, 0.0562], ["Si", 0.0009, 0.8341, 0.0563], ["Si", 0.0003, 0.3338, 0.0561], ["C", 0.1667, 0.5, 0.0706], ["C", 0.3333, 0.8333, 0.0706], ["C", 0.1667, 1.0, 0.0706], ["C", 0.3333, 0.3333, 0.0706], ["C", 0.5, 0.6667, 0.0706], ["C", 0.5, 0.1667, 0.0706], ["C", 0.6667, 0.5, 0.0706], ["C", 0.8333, 0.8333, 0.0706], ["C", 0.6667, 1.0, 0.0706], ["C", 0.8333, 0.3333, 0.0706], ["C", 0.0, 0.6667, 0.0706], ["C", 0.0, 0.1667, 0.0706], ["Si", 0.1667, 0.5, 0.1132], ["Si", 0.3333, 0.8333, 0.1132], ["Si", 0.1667, 1.0, 0.1132], ["Si", 0.3333, 0.3333, 0.1132], ["Si", 0.5, 0.6667, 0.1132], ["Si", 0.5, 0.1667, 0.1132], ["Si", 0.6667, 0.5, 0.1132], ["Si", 0.8333, 0.8333, 0.1132], ["Si", 0.6667, 1.0, 0.1132], ["Si", 0.8333, 0.3333, 0.1132], ["Si", 0.0, 0.6667, 0.1132], ["Si", 0.0, 0.1667, 0.1132], ["C", 0.1667, 0.6667, 0.1274], ["C", 0.3333, 0.0, 0.1274], ["C", 0.1667, 0.1667, 0.1274], ["C", 0.3333, 0.5, 0.1274], ["C", 0.5, 0.8333, 0.1274], ["C", 0.5, 0.3333, 0.1274], ["C", 0.6667, 0.6667, 0.1274], ["C", 0.8333, 0.0, 0.1274], ["C", 0.6667, 0.1667, 0.1274], ["C", 0.8333, 0.5, 0.1274], ["C", 0.0, 0.8333, 0.1274], ["C", 0.0, 0.3333, 0.1274], ["Si", 0.1667, 0.6667, 0.1699], ["Si", 0.3333, 0.0, 0.1699], ["Si", 0.1667, 0.1667, 0.1699], ["Si", 0.3333, 0.5, 0.1699], ["Si", 0.5, 0.8333, 0.1699], ["Si", 0.5, 0.3333, 0.1699], ["Si", 0.6667, 0.6667, 0.1699], ["Si", 0.8333, 0.0, 0.1699], ["Si", 0.6667, 0.1667, 0.1699], ["Si", 0.8333, 0.5, 0.1699], ["Si", 0.0, 0.8333, 0.1699], ["Si", 0.0, 0.3333, 0.1699], ["C", 1.0, 0.5, 0.1839], ["C", 0.1667, 0.8333, 0.1839], ["C", 0.0, 0.0, 0.1839], ["C", 0.1667, 0.3333, 0.1839], ["C", 0.3333, 0.6667, 0.1839], ["C", 0.3333, 0.1667, 0.1839], ["C", 0.5, 0.5, 0.1839], ["C", 0.6667, 0.8333, 0.1839], ["C", 0.5, 1.0, 0.1839], ["C", 0.6667, 0.3333, 0.1839], ["C", 0.8333, 0.6667, 0.1839], ["C", 0.8333, 0.1667, 0.1839], ["Si", 1.0, 0.5, 0.2265], ["Si", 0.1667, 0.8333, 0.2265], ["Si", 0.0, 0.0, 0.2265], ["Si", 0.1667, 0.3333, 0.2265], ["Si", 0.3333, 0.6667, 0.2265], ["Si", 0.3333, 0.1667, 0.2265], ["Si", 0.5, 0.5, 0.2265], ["Si", 0.6667, 0.8333, 0.2265], ["Si", 0.5, 1.0, 0.2265], ["Si", 0.6667, 0.3333, 0.2265], ["Si", 0.8333, 0.6667, 0.2265], ["Si", 0.8333, 0.1667, 0.2265], ["C", 0.1667, 0.6667, 0.2406], ["C", 0.3333, 0.0, 0.2406], ["C", 0.1667, 0.1667, 0.2406], ["C", 0.3333, 0.5, 0.2406], ["C", 0.5, 0.8333, 0.2406], ["C", 0.5, 0.3333, 0.2406], ["C", 0.6667, 0.6667, 0.2406], ["C", 0.8333, 0.0, 0.2406], ["C", 0.6667, 0.1667, 0.2406], ["C", 0.8333, 0.5, 0.2406], ["C", 0.0, 0.8333, 0.2406], ["C", 0.0, 0.3333, 0.2406], ["H", 0.1667, 0.6667, 0.2647], ["H", 0.3333, 0.0, 0.2647], ["H", 0.1667, 0.1667, 0.2647], ["H", 0.3333, 0.5, 0.2647], ["H", 0.5, 0.8333, 0.2647], ["H", 0.5, 0.3333, 0.2647], ["H", 0.6667, 0.6667, 0.2647], ["H", 0.8333, 0.0, 0.2647], ["H", 0.6667, 0.1667, 0.2647], ["H", 0.8333, 0.5, 0.2647], ["H", 0.0, 0.8333, 0.2647], ["H", 0.0, 0.3333, 0.2647], ["O", 0.4778, 0.5515, 0.8394], ["Ho", 0.616, 0.5226, 0.8043], ["Ho", 0.0203, 0.3983, 0.873], ["O", 0.6484, 0.326, 0.9638], ["Sc", 0.8378, 0.6158, 0.7439], ["O", 0.6571, 0.8371, 0.6524], ["O", 0.9567, 0.0177, 0.842], ["O", 0.6065, 0.3311, 0.8235], ["O", 0.7433, 0.685, 0.7139], ["Sc", 0.0132, 0.178, 0.9339], ["O", 0.8064, 0.6716, 0.8978], ["O", 0.9994, 0.4954, 0.9602], ["O", 0.4963, 0.5012, 0.6534], ["O", 0.4309, 0.0444, 0.8424], ["Sc", 0.9054, 0.6064, 0.8696], ["Ho", 0.3631, 0.0346, 0.9355], ["O", 0.7505, 0.1261, 0.8379], ["Ho", 0.6332, 0.4834, 0.6857], ["O", 0.8506, 0.6703, 0.964], ["O", 0.573, 0.2454, 0.7027], ["O", 0.0087, 0.0122, 0.6534], ["Ho", 0.3748, 0.1334, 0.8038], ["O", 0.941, 0.2647, 0.7836], ["Ho", 0.0189, 0.4297, 0.7453], ["Sc", 0.6542, 0.2796, 0.7452], ["O", 0.8384, 0.1555, 0.6528], ["O", 0.6774, 0.8357, 0.9628], ["O", 0.974, 0.0128, 0.9027], ["O", 0.3832, 0.9253, 0.7129], ["Ho", 0.2846, 0.8343, 0.8638], ["O", 0.1612, 0.6109, 0.7111], ["Sc", 0.3217, 0.3762, 0.8627], ["O", 0.1533, 0.3418, 0.7162], ["O", 0.6611, 0.8361, 0.8924], ["O", 0.8299, 0.4461, 0.7708], ["Sc", 0.1624, 0.6671, 0.9371], ["Ho", 0.0759, 0.1982, 0.8083], ["O", 0.444, 0.5438, 0.7771], ["O", 0.1907, 0.3407, 0.8991], ["O", 0.2555, 0.1922, 0.8395], ["O", 0.1708, 0.4027, 0.8373], ["Ho", 0.3539, 0.3737, 0.7408], ["Ho", 0.8429, 0.8171, 0.9344], ["O", 0.633, 0.8972, 0.7794], ["Ho", 0.0338, 0.678, 0.6833], ["O", 0.3109, 0.1293, 0.8973], ["Ho", 0.602, 0.7177, 0.7469], ["Ho", 0.3665, 0.3597, 0.933], ["O", 0.4076, 0.7944, 0.8301], ["O", 0.8097, 0.2343, 0.7278], ["O", 0.0429, 0.792, 0.7304], ["Sc", 0.6387, 0.6428, 0.8735], ["Sc", 0.3907, 0.0832, 0.6863], ["O", 0.332, 0.6702, 0.6535], ["Ho", 0.8198, 0.0593, 0.7508], ["Ho", 0.7727, 0.2946, 0.9314], ["O", 0.1717, 0.3269, 0.9619], ["Sc", 0.1243, 0.0372, 0.8723], ["O", 0.945, 0.4855, 0.8357], ["Ho", 0.3202, 0.5902, 0.809], ["Ho", 0.4938, 0.842, 0.684], ["O", 0.1865, 0.6026, 0.7737], ["Ho", 0.5347, 0.8626, 0.9315], ["Sc", 0.1121, 0.0166, 0.7471], ["O", 0.8893, 0.2034, 0.9007], ["O", 0.9923, 0.4897, 0.654], ["O", 0.5102, 0.998, 0.9647], ["O", 0.3373, 0.6784, 0.9604], ["O", 0.501, 0.0157, 0.6543], ["O", 0.1766, 0.8376, 0.9613], ["O", 0.1917, 0.9304, 0.7824], ["O", 0.8483, 0.1713, 0.9618], ["O", 0.0002, 0.0121, 0.9626], ["Ho", 0.5544, 0.2429, 0.8726], ["O", 0.179, 0.8514, 0.6541], ["O", 0.172, 0.3402, 0.6543], ["Sc", 0.1378, 0.1736, 0.6837], ["O", 0.2489, 0.217, 0.7762], ["O", 0.2696, 0.1481, 0.7147], ["O", 0.0857, 0.8435, 0.8542], ["O", 0.9794, 0.0392, 0.7159], ["Sc", 0.8075, 0.33, 0.81], ["Sc", 0.8168, 0.0301, 0.8729], ["O", 0.5059, 0.5167, 0.9631], ["O", 0.8476, 0.494, 0.7087], ["O", 0.6744, 0.9036, 0.7151], ["O", 0.7809, 0.7043, 0.7776], ["O", 0.334, 0.8331, 0.9112], ["O", 0.3177, 0.1713, 0.6542], ["O", 0.5672, 0.1315, 0.7803], ["O", 0.5882, 0.4335, 0.7464], ["O", 0.7889, 0.3979, 0.8868], ["O", 0.7783, 0.66, 0.8392], ["Ho", 0.7937, 0.2901, 0.6803], ["O", 0.9674, 0.0054, 0.7781], ["Sc", 0.5743, 0.9858, 0.8125], ["Sc", 0.2485, 0.5109, 0.6863], ["Ho", 0.952, 0.8411, 0.8115], ["O", 0.5749, 0.1149, 0.9094], ["O", 0.4319, 0.5917, 0.7115], ["O", 0.0898, 0.6123, 0.8918], ["O", 0.3345, 0.1828, 0.964], ["Ho", 0.239, 0.797, 0.7487], ["Ho", 0.8266, 0.8723, 0.6841], ["O", 0.8358, 0.6758, 0.6553], ["O", 0.5013, 0.4322, 0.8897], ["O", 0.6728, 0.3555, 0.651]]}, "structure_after_r2scan": {"lattice_angstrom": [[9.228, 5.328, 0.0], [-9.228, 5.328, 0.0], [0.0, 0.0, 44.472]], "sites_fractional": [["Si", 0.9961, 0.4945, 0.6168], ["Si", 0.1685, 0.8363, 0.618], ["Si", 0.999, 0.9991, 0.6163], ["Si", 0.1657, 0.3326, 0.6169], ["Si", 0.3299, 0.6643, 0.6168], ["Si", 0.3293, 0.167, 0.6172], ["Si", 0.4974, 0.4988, 0.6172], ["Si", 0.6631, 0.8316, 0.6156], ["Si", 0.4998, 0.0027, 0.617], ["Si", 0.6649, 0.3352, 0.6146], ["Si", 0.832, 0.6661, 0.6175], ["Si", 0.834, 0.1616, 0.6163], ["C", 0.1638, 0.6656, 0.6035], ["C", 0.3332, 0.0017, 0.603], ["C", 0.1644, 0.1664, 0.6024], ["C", 0.3315, 0.4994, 0.6027], ["C", 0.4965, 0.8333, 0.6028], ["C", 0.4962, 0.3321, 0.6022], ["C", 0.6655, 0.6654, 0.6028], ["C", 0.8318, 0.9962, 0.6018], ["C", 0.6674, 0.1669, 0.6026], ["C", 0.8335, 0.5015, 0.6022], ["C", 1.0, 0.8325, 0.6033], ["C", 0.9993, 0.3311, 0.6024], ["Si", 0.1659, 0.6664, 0.5603], ["Si", 0.3333, 0.0004, 0.5601], ["Si", 0.1663, 0.1667, 0.5599], ["Si", 0.3329, 0.4997, 0.56], ["Si", 0.499, 0.8333, 0.5599], ["Si", 0.4987, 0.3328, 0.5598], ["Si", 0.6667, 0.6662, 0.56], ["Si", 0.8332, 0.9992, 0.5596], ["Si", 0.6666, 0.1663, 0.5599], ["Si", 0.8338, 0.5009, 0.5597], ["Si", 0.9998, 0.8328, 0.5602], ["Si", 0.0, 0.333, 0.5599], ["C", 0.1667, 0.5, 0.5456], ["C", 0.3333, 0.8333, 0.5456], ["C", 0.1667, 1.0, 0.5456], ["C", 0.3333, 0.3333, 0.5456], ["C", 0.5, 0.6667, 0.5456], ["C", 0.5, 0.1667, 0.5456], ["C", 0.6667, 0.5, 0.5456], ["C", 0.8333, 0.8333, 0.5456], ["C", 0.6667, 1.0, 0.5456], ["C", 0.8333, 0.3333, 0.5456], ["C", 0.0, 0.6667, 0.5456], ["C", 0.0, 0.1667, 0.5456], ["Si", 0.1667, 0.5, 0.503], ["Si", 0.3333, 0.8333, 0.503], ["Si", 0.1667, 1.0, 0.503], ["Si", 0.3333, 0.3333, 0.503], ["Si", 0.5, 0.6667, 0.503], ["Si", 0.5, 0.1667, 0.503], ["Si", 0.6667, 0.5, 0.503], ["Si", 0.8333, 0.8333, 0.503], ["Si", 0.6667, 1.0, 0.503], ["Si", 0.8333, 0.3333, 0.503], ["Si", 0.0, 0.6667, 0.503], ["Si", 0.0, 0.1667, 0.503], ["C", 0.1667, 0.6667, 0.4888], ["C", 0.3333, 0.0, 0.4888], ["C", 0.1667, 0.1667, 0.4888], ["C", 0.3333, 0.5, 0.4888], ["C", 0.5, 0.8333, 0.4888], ["C", 0.5, 0.3333, 0.4888], ["C", 0.6667, 0.6667, 0.4888], ["C", 0.8333, 0.0, 0.4888], ["C", 0.6667, 0.1667, 0.4888], ["C", 0.8333, 0.5, 0.4888], ["C", 0.0, 0.8333, 0.4888], ["C", 0.0, 0.3333, 0.4888], ["Si", 0.1667, 0.6667, 0.4464], ["Si", 0.3333, 0.0, 0.4464], ["Si", 0.1667, 0.1667, 0.4464], ["Si", 0.3333, 0.5, 0.4464], ["Si", 0.5, 0.8333, 0.4464], ["Si", 0.5, 0.3333, 0.4464], ["Si", 0.6667, 0.6667, 0.4464], ["Si", 0.8333, 0.0, 0.4464], ["Si", 0.6667, 0.1667, 0.4464], ["Si", 0.8333, 0.5, 0.4464], ["Si", 0.0, 0.8333, 0.4464], ["Si", 0.0, 0.3333, 0.4464], ["C", 1.0, 0.5, 0.4323], ["C", 0.1667, 0.8333, 0.4323], ["C", 0.0, 0.0, 0.4323], ["C", 0.1667, 0.3333, 0.4323], ["C", 0.3333, 0.6667, 0.4323], ["C", 0.3333, 0.1667, 0.4323], ["C", 0.5, 0.5, 0.4323], ["C", 0.6667, 0.8333, 0.4323], ["C", 0.5, 1.0, 0.4323], ["C", 0.6667, 0.3333, 0.4323], ["C", 0.8333, 0.6667, 0.4323], ["C", 0.8333, 0.1667, 0.4323], ["Si", 1.0, 0.5, 0.3897], ["Si", 0.1667, 0.8333, 0.3897], ["Si", 0.0, 0.0, 0.3897], ["Si", 0.1667, 0.3333, 0.3897], ["Si", 0.3333, 0.6667, 0.3897], ["Si", 0.3333, 0.1667, 0.3897], ["Si", 0.5, 0.5, 0.3897], ["Si", 0.6667, 0.8333, 0.3897], ["Si", 0.5, 1.0, 0.3897], ["Si", 0.6667, 0.3333, 0.3897], ["Si", 0.8333, 0.6667, 0.3897], ["Si", 0.8333, 0.1667, 0.3897], ["C", 0.1667, 0.6667, 0.3756], ["C", 0.3333, 0.0, 0.3756], ["C", 0.1667, 0.1667, 0.3756], ["C", 0.3333, 0.5, 0.3756], ["C", 0.5, 0.8333, 0.3756], ["C", 0.5, 0.3333, 0.3756], ["C", 0.6667, 0.6667, 0.3756], ["C", 0.8333, 0.0, 0.3756], ["C", 0.6667, 0.1667, 0.3756], ["C", 0.8333, 0.5, 0.3756], ["C", 0.0, 0.8333, 0.3756], ["C", 0.0, 0.3333, 0.3756], ["H", 0.1667, 0.6667, 0.3515], ["H", 0.3333, 0.0, 0.3515], ["H", 0.1667, 0.1667, 0.3515], ["H", 0.3333, 0.5, 0.3515], ["H", 0.5, 0.8333, 0.3515], ["H", 0.5, 0.3333, 0.3515], ["H", 0.6667, 0.6667, 0.3515], ["H", 0.8333, 0.0, 0.3515], ["H", 0.6667, 0.1667, 0.3515], ["H", 0.8333, 0.5, 0.3515], ["H", 0.0, 0.8333, 0.3515], ["H", 0.0, 0.3333, 0.3515], ["Si", 0.9969, 0.4957, 0.9981], ["Si", 0.1661, 0.8325, 0.999], ["Si", 0.0002, 1.0, 0.9995], ["Si", 0.1678, 0.3319, 0.9992], ["Si", 0.3341, 0.6664, 0.9984], ["Si", 0.3342, 0.1698, 0.0007], ["Si", 0.503, 0.5038, 0.9993], ["Si", 0.6689, 0.8319, 0.0], ["Si", 0.5031, 0.9994, 0.0011], ["Si", 0.6628, 0.3323, 0.9996], ["Si", 0.8359, 0.6645, 0.9999], ["Si", 0.8355, 0.1655, 0.9993], ["C", 0.1657, 0.6649, 0.0124], ["C", 0.3341, 0.0002, 0.0132], ["C", 0.1662, 0.166, 0.014], ["C", 0.3332, 0.5004, 0.013], ["C", 0.5006, 0.8309, 0.0137], ["C", 0.4994, 0.3353, 0.0143], ["C", 0.6694, 0.6671, 0.014], ["C", 0.8338, 0.9995, 0.0138], ["C", 0.6691, 0.1671, 0.0137], ["C", 0.833, 0.4969, 0.0136], ["C", 0.0022, 0.8344, 0.0136], ["C", 0.0013, 0.3326, 0.013], ["Si", 0.1661, 0.666, 0.0558], ["Si", 0.333, 0.9999, 0.0563], ["Si", 0.1663, 0.1665, 0.0565], ["Si", 0.333, 0.5001, 0.056], ["Si", 0.5, 0.8322, 0.0564], ["Si", 0.5, 0.334, 0.0565], ["Si", 0.667, 0.6665, 0.0564], ["Si", 0.8333, 0.9999, 0.0564], ["Si", 0.6676, 0.167, 0.0564], ["Si", 0.8333, 0.4992, 0.0562], ["Si", 0.0006, 0.8337, 0.0563], ["Si", 0.0002, 0.3333, 0.056], ["C", 0.1667, 0.5, 0.0706], ["C", 0.3333, 0.8333, 0.0706], ["C", 0.1667, 1.0, 0.0706], ["C", 0.3333, 0.3333, 0.0706], ["C", 0.5, 0.6667, 0.0706], ["C", 0.5, 0.1667, 0.0706], ["C", 0.6667, 0.5, 0.0706], ["C", 0.8333, 0.8333, 0.0706], ["C", 0.6667, 1.0, 0.0706], ["C", 0.8333, 0.3333, 0.0706], ["C", 0.0, 0.6667, 0.0706], ["C", 0.0, 0.1667, 0.0706], ["Si", 0.1667, 0.5, 0.1132], ["Si", 0.3333, 0.8333, 0.1132], ["Si", 0.1667, 1.0, 0.1132], ["Si", 0.3333, 0.3333, 0.1132], ["Si", 0.5, 0.6667, 0.1132], ["Si", 0.5, 0.1667, 0.1132], ["Si", 0.6667, 0.5, 0.1132], ["Si", 0.8333, 0.8333, 0.1132], ["Si", 0.6667, 1.0, 0.1132], ["Si", 0.8333, 0.3333, 0.1132], ["Si", 0.0, 0.6667, 0.1132], ["Si", 0.0, 0.1667, 0.1132], ["C", 0.1667, 0.6667, 0.1274], ["C", 0.3333, 0.0, 0.1274], ["C", 0.1667, 0.1667, 0.1274], ["C", 0.3333, 0.5, 0.1274], ["C", 0.5, 0.8333, 0.1274], ["C", 0.5, 0.3333, 0.1274], ["C", 0.6667, 0.6667, 0.1274], ["C", 0.8333, 0.0, 0.1274], ["C", 0.6667, 0.1667, 0.1274], ["C", 0.8333, 0.5, 0.1274], ["C", 0.0, 0.8333, 0.1274], ["C", 0.0, 0.3333, 0.1274], ["Si", 0.1667, 0.6667, 0.1699], ["Si", 0.3333, 0.0, 0.1699], ["Si", 0.1667, 0.1667, 0.1699], ["Si", 0.3333, 0.5, 0.1699], ["Si", 0.5, 0.8333, 0.1699], ["Si", 0.5, 0.3333, 0.1699], ["Si", 0.6667, 0.6667, 0.1699], ["Si", 0.8333, 0.0, 0.1699], ["Si", 0.6667, 0.1667, 0.1699], ["Si", 0.8333, 0.5, 0.1699], ["Si", 0.0, 0.8333, 0.1699], ["Si", 0.0, 0.3333, 0.1699], ["C", 1.0, 0.5, 0.1839], ["C", 0.1667, 0.8333, 0.1839], ["C", 0.0, 0.0, 0.1839], ["C", 0.1667, 0.3333, 0.1839], ["C", 0.3333, 0.6667, 0.1839], ["C", 0.3333, 0.1667, 0.1839], ["C", 0.5, 0.5, 0.1839], ["C", 0.6667, 0.8333, 0.1839], ["C", 0.5, 1.0, 0.1839], ["C", 0.6667, 0.3333, 0.1839], ["C", 0.8333, 0.6667, 0.1839], ["C", 0.8333, 0.1667, 0.1839], ["Si", 1.0, 0.5, 0.2265], ["Si", 0.1667, 0.8333, 0.2265], ["Si", 0.0, 0.0, 0.2265], ["Si", 0.1667, 0.3333, 0.2265], ["Si", 0.3333, 0.6667, 0.2265], ["Si", 0.3333, 0.1667, 0.2265], ["Si", 0.5, 0.5, 0.2265], ["Si", 0.6667, 0.8333, 0.2265], ["Si", 0.5, 1.0, 0.2265], ["Si", 0.6667, 0.3333, 0.2265], ["Si", 0.8333, 0.6667, 0.2265], ["Si", 0.8333, 0.1667, 0.2265], ["C", 0.1667, 0.6667, 0.2406], ["C", 0.3333, 0.0, 0.2406], ["C", 0.1667, 0.1667, 0.2406], ["C", 0.3333, 0.5, 0.2406], ["C", 0.5, 0.8333, 0.2406], ["C", 0.5, 0.3333, 0.2406], ["C", 0.6667, 0.6667, 0.2406], ["C", 0.8333, 0.0, 0.2406], ["C", 0.6667, 0.1667, 0.2406], ["C", 0.8333, 0.5, 0.2406], ["C", 0.0, 0.8333, 0.2406], ["C", 0.0, 0.3333, 0.2406], ["H", 0.1667, 0.6667, 0.2647], ["H", 0.3333, 0.0, 0.2647], ["H", 0.1667, 0.1667, 0.2647], ["H", 0.3333, 0.5, 0.2647], ["H", 0.5, 0.8333, 0.2647], ["H", 0.5, 0.3333, 0.2647], ["H", 0.6667, 0.6667, 0.2647], ["H", 0.8333, 0.0, 0.2647], ["H", 0.6667, 0.1667, 0.2647], ["H", 0.8333, 0.5, 0.2647], ["H", 0.0, 0.8333, 0.2647], ["H", 0.0, 0.3333, 0.2647], ["O", 0.4651, 0.5324, 0.8397], ["Ho", 0.6014, 0.5024, 0.805], ["Ho", 0.0096, 0.3806, 0.8728], ["O", 0.6484, 0.3235, 0.9634], ["Sc", 0.8237, 0.5931, 0.7434], ["O", 0.6554, 0.8317, 0.6525], ["O", 0.9442, 0.9931, 0.8414], ["O", 0.5886, 0.3097, 0.8237], ["O", 0.7304, 0.6641, 0.7139], ["Sc", 0.0092, 0.1682, 0.9341], ["O", 0.7992, 0.6592, 0.8979], ["O", 0.997, 0.4911, 0.9605], ["O", 0.4969, 0.4969, 0.6536], ["O", 0.4208, 0.0233, 0.8422], ["Sc", 0.8936, 0.5862, 0.8699], ["Ho", 0.3527, 0.0215, 0.9353], ["O", 0.7389, 0.1033, 0.8373], ["Ho", 0.6209, 0.4626, 0.6856], ["O", 0.8472, 0.6685, 0.9639], ["O", 0.5608, 0.2228, 0.7021], ["O", 0.9995, 0.0004, 0.6536], ["Ho", 0.3632, 0.1122, 0.8039], ["O", 0.9298, 0.2419, 0.7828], ["Ho", 0.0043, 0.4072, 0.7445], ["Sc", 0.6384, 0.255, 0.7445], ["O", 0.8372, 0.151, 0.6527], ["O", 0.6718, 0.8323, 0.9625], ["O", 0.9662, 0.9981, 0.9023], ["O", 0.3683, 0.9018, 0.7123], ["Ho", 0.2751, 0.8147, 0.8632], ["O", 0.144, 0.5907, 0.7114], ["Sc", 0.3099, 0.354, 0.8628], ["O", 0.14, 0.3242, 0.7162], ["O", 0.6523, 0.821, 0.893], ["O", 0.8152, 0.4212, 0.77], ["Sc", 0.1572, 0.6575, 0.9374], ["Ho", 0.0622, 0.1736, 0.8078], ["O", 0.4321, 0.5221, 0.7775], ["O", 0.1848, 0.3279, 0.8993], ["O", 0.2416, 0.1693, 0.839], ["O", 0.1572, 0.379, 0.8371], ["Ho", 0.3403, 0.3549, 0.7408], ["Ho", 0.8305, 0.8072, 0.9345], ["O", 0.6231, 0.8771, 0.7786], ["Ho", 0.0233, 0.6627, 0.6827], ["O", 0.3006, 0.1078, 0.8959], ["Ho", 0.5901, 0.6959, 0.7466], ["Ho", 0.363, 0.3519, 0.9338], ["O", 0.3926, 0.7706, 0.8293], ["O", 0.7957, 0.2118, 0.7273], ["O", 0.0303, 0.7704, 0.7308], ["Sc", 0.6287, 0.6245, 0.874], ["Sc", 0.3751, 0.0604, 0.6852], ["O", 0.3269, 0.6599, 0.6542], ["Ho", 0.8102, 0.0378, 0.7497], ["Ho", 0.7622, 0.2788, 0.9314], ["O", 0.1692, 0.3204, 0.9617], ["Sc", 0.1123, 0.0135, 0.8716], ["O", 0.9284, 0.4587, 0.8356], ["Ho", 0.3049, 0.5656, 0.8087], ["Ho", 0.4898, 0.8308, 0.6833], ["O", 0.1739, 0.5781, 0.773], ["Ho", 0.5274, 0.8571, 0.9317], ["Sc", 0.1026, 0.9961, 0.7468], ["O", 0.8804, 0.1871, 0.9004], ["O", 0.9862, 0.4807, 0.6541], ["O", 0.5063, 0.9953, 0.9643], ["O", 0.3352, 0.6761, 0.9605], ["O", 0.5001, 0.0069, 0.6547], ["O", 0.1729, 0.831, 0.9611], ["O", 0.1822, 0.9091, 0.7822], ["O", 0.8465, 0.1678, 0.9617], ["O", 0.9939, 0.0033, 0.9622], ["Ho", 0.5423, 0.2226, 0.8725], ["O", 0.1756, 0.8432, 0.6551], ["O", 0.1683, 0.331, 0.6544], ["Sc", 0.1278, 0.1599, 0.6833], ["O", 0.2356, 0.1957, 0.776], ["O", 0.2586, 0.1314, 0.7146], ["O", 0.0757, 0.8207, 0.8536], ["O", 0.9683, 0.0188, 0.716], ["Sc", 0.7938, 0.3052, 0.8092], ["Sc", 0.8087, 0.0117, 0.8729], ["O", 0.5011, 0.5115, 0.9628], ["O", 0.8365, 0.4751, 0.7083], ["O", 0.6648, 0.8812, 0.7151], ["O", 0.7664, 0.6795, 0.7778], ["O", 0.3244, 0.8204, 0.9106], ["O", 0.3142, 0.1635, 0.6544], ["O", 0.555, 0.1117, 0.7808], ["O", 0.5723, 0.4099, 0.745], ["O", 0.7769, 0.3792, 0.8868], ["O", 0.766, 0.6386, 0.8392], ["Ho", 0.7813, 0.2741, 0.68], ["O", 0.9549, 0.9816, 0.7779], ["Sc", 0.5618, 0.9627, 0.8119], ["Sc", 0.2371, 0.4973, 0.6864], ["Ho", 0.9401, 0.8184, 0.811], ["O", 0.5663, 0.0999, 0.9098], ["O", 0.4169, 0.5722, 0.7128], ["O", 0.0813, 0.5934, 0.8913], ["O", 0.3326, 0.1758, 0.9634], ["Ho", 0.2247, 0.7718, 0.7478], ["Ho", 0.8176, 0.852, 0.6837], ["O", 0.8329, 0.6675, 0.6556], ["O", 0.4922, 0.4121, 0.8897], ["O", 0.668, 0.3462, 0.6511]]}, "definitions": "The barrier for holes is the channel's valence edge less the insulator's, and that for electrons is the insulator's conduction edge less the channel's. By our own rule, the glass's valence edge passes over one filled level for every 20 anions, which in oxides usually puts it 0.2 to 0.7 eV under the highest, and with nitrogen can put it further. Its conduction edge passes over up to as many empty levels that are spread over fewer than ten atoms.", "run_times": ["r²SCAN and HSE06 on the channel's crystal in our DFT code (8 atoms): 8 s on 16 vCPUs (Intel Xeon).", "melt, quench and vibrations of the glass with PET-MAD, 6 runs (100 atoms): 1,710 to 2,036 s each on 4 vCPUs (AMD EPYC).", "r²SCAN relaxation of the glass in our DFT code, 6 runs (100 atoms): 147 to 915 s each on 16 vCPUs (AMD EPYC, Intel Xeon).", "levels of the glass in our DFT code, once with HSE06 and twice with dielectric-dependent PBE0, 6 runs (100 atoms): 235 to 449 s each on 16 vCPUs (AMD EPYC, Intel Xeon).", "melt and quench of the insulator on the channel with PET-MAD, 10 runs (275 atoms): 634 to 1,998 s each on 16 vCPUs (AMD EPYC, Intel Xeon).", "r²SCAN relaxation of the stack in our DFT code, 10 runs (371 atoms): 213 to 858 s each on 16 vCPUs (AMD EPYC, Intel Xeon)."]}